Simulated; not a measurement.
{"formula": "CeCrS3", "space_group": "Pnma", "property": "a calculation that gave no result", "of": {"calculation": "the analysis of the band edges"}, "method": {"name": "the analysis of the band edges, for the crystal as relaxed in r²SCAN", "program": "dft"}, "notes": ["The remaining notes are on the crystal's structure and ground state.", "The measured crystal that matches it was made under high pressure, and may be only metastable at normal pressure.", "r²SCAN leaves the 4f electron of trivalent Ce at the Fermi level, which can make an insulator a metal. A partly filled 4f shell has several states in r²SCAN, and a calculation can end in one that is up to 0.1 eV per atom above the lowest.", "Beside the open 4f shell of trivalent Ce, Eu or Yb, the gap in r²SCAN usually opens at the 4f levels, and was 4 to 8 times too narrow in our tests on five oxides.", "r²SCAN can choose the wrong magnetic order, or give one to a crystal that really has none."], "caution": "The crystal's structure or ground state is in some doubt; see the notes after the results.", "structure": {"cell": {"a": 7.835, "b": 3.785, "c": 13.116}, "sites": [["Ce", "4c", 0.0868, 0.25, 0.1716], ["Cr", "4c", 0.3417, 0.25, 0.9475], ["S", "4c", 0.1963, 0.25, 0.7881], ["S", "4c", 0.3367, 0.25, 0.506], ["S", "4c", 0.4852, 0.25, 0.1073]], "relaxed_in": "r²SCAN", "starting_structure": "a measured one from the Crystallography Open Database"}, "ground_state": {"method": "r²SCAN", "program": "dft", "energy_above_hull_meV_per_atom": 0, "magnetic_order": "ferrimagnetic", "kind_of_order_is_decided_in_this_method": false}, "notes_on_the_results": {"notes": ["The DFT code has no result, since this run didn't finish.", "The remaining notes are on the crystal's structure and ground state.", "The magnetic order is undecided, since the lowest states are too close to rank with confidence.", "Relaxing the crystal in its magnetic order failed or led to another order, so its structure is not its own minimum.", "A distortion to a lower symmetry shifts atoms by up to 0.02 Å, which is averaged out in the structure that is given."]}, "run_times": {"this_calculation": ["r²SCAN single point with density of states, with its SCF unconverged, 3 runs (40 atoms, 280-point k-mesh for the density of states, spin-polarised): from 21 min (48 k-points) to 2.7 h (144 k-points) on 16 vCPUs (AMD EPYC), summing to 4.6 h.", "r²SCAN single point with density of states (40 atoms, 48 k-points, 280-point k-mesh for the density of states, spin-polarised): 70 min on 32 vCPUs (AMD EPYC).", "r²SCAN single point with density of states, out of memory (40 atoms, 144 k-points, 280-point k-mesh for the density of states, spin-polarised): 12 s on 32 vCPUs (AMD EPYC).", "Together these used 111 vCPU-hours."]}}